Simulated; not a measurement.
{"formula": "Na3Si17", "space_group": "Fd-3m", "property": "relaxed structure and ground state", "method": {"name": "rVV10", "program": "VASP 6.6.1", "in_general": "The crystal is relaxed with density functional theory in VASP, a plane-wave PAW code, using rVV10, a nonlocal van der Waals functional, with spin. DFT starts from a learned potential's guess (PET-MAD or PET-OMat) where that lies near the starting structure, and from the starting structure too where the guess goes far. A few collinear magnetic orders are tried wherever a moment survives, and the relaxation keeps the starting symmetry unless such an order lowers it. All this is at 0 K, for perfectly ordered crystals, without zero-point energy, spin–orbit coupling or a Hubbard U. VASP gives the energies, forces and stresses, and our own optimiser moves the atoms and the cell, with the stress corrected for the finite cutoff."}, "values": {"volume_Å3_per_atom": 20.49, "density_g_per_cm3": 2.21, "formation_energy_eV_per_atom": 0.025, "band_gap_eV": 0.0, "magnetic_order": "none"}, "structure": {"origin_choice": 2, "cell": {"a": 14.855}, "sites": [["Na", "8a", 0.125, 0.125, 0.125], ["Na", "16d", 0.5, 0.5, 0.5], ["Si", "8b", 0.375, 0.375, 0.375], ["Si", "32e", 0.2821, 0.2821, 0.2821], ["Si", "96g", 0.0674, 0.0674, 0.8712]], "relaxed_in": "rVV10", "starting_structure": "a measured one from the Crystallography Open Database", "before_relaxation": {"space_group": "Fd-3m", "origin_choice": 2, "cell": {"a": 14.716}, "sites": [["Na", "8a", 0.125, 0.125, 0.125], ["Na", "16d", 0.5, 0.5, 0.5], ["Si", "8b", 0.375, 0.375, 0.375], ["Si", "32e", 0.282, 0.282, 0.282], ["Si", "96g", 0.0674, 0.0674, 0.8712]]}}, "measured": ["Measured at an unlisted temperature: a = 14.716 Å (Stefanoski et al., Crystal Growth & Design, 2013; COD 4507227). The relaxed volume is 2.9% larger. In the measured cell, the relaxed fractional coordinates put every atom within 0.01 Å of its measured place."], "notes_on_the_results": {"notes": ["Relaxed Na₃Si₁₇: space group Fd-3m, 40 atoms in the primitive cell, 20.49 Å³ per atom, 2.21 g/cm³", "Neighbours: Na1 has 28 Si (12 at 3.96 and 16 at 4.04 Å). Na2 has 20 Si (2 at 3.22, 6 at 3.31 and 12 at 3.41 Å). Si1 has 4 Si at 2.39 Å and 4 Na at 3.22 Å. Si2 has 4 Si (1 at 2.39 and 3 at 2.40 Å) and 3 Na at 3.31 Å. Si3 has 4 Si (2 at 2.38, 1 at 2.40 and 1 at 2.42 Å) and 2 Na at 3.41 Å [2 more Na at 3.96 to 4.04 Å].", "Formation energy: 0.025 eV per atom, from bcc Na (space group Im-3m) and Si (space group Fd-3m).", "Magnetism: no moments survive from a start with parallel spins.", "Band gap (rVV10): none, so it is a metal. Its Fermi level lies about 0.8 eV above a gap of about 0.8 eV, with 6 electrons between them for every 40 atoms. The density of states at the Fermi level, averaged over about 0.1 eV, is 0.34 per eV per atom."]}, "run_times": {"this_calculation": ["The learned potential PET-MAD, first guess at the structure, which DFT may not use (40 atoms): 10 s on 4 vCPUs (Intel Xeon).", "VASP, rVV10 single point (40 atoms, 2×2×2 k-mesh, spin-polarised, light settings): 95 s on 32 vCPUs (AMD EPYC).", "The learned potential PET-OMat, finite-difference Hessian to precondition DFT's relaxation, 2 runs (40 atoms): 11 s each on 4 vCPUs (AMD EPYC).", "VASP, rVV10 relaxation, 2 runs (40 atoms): 3.8 min (4×4×4 k-mesh, 3 steps) and 3.9 min (3×3×3 k-mesh, 4 steps) on 32 vCPUs (AMD EPYC).", "VASP, rVV10 single point with band energies (40 atoms, 4×4×4 k-mesh, bands at 22 k-points): 2.7 min on 32 vCPUs (AMD EPYC).", "Together these used 6.4 vCPU-hours."]}}